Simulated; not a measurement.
{"film": "amorphous In–Ga–Zn oxide (In:Ga:Zn = 1:2:1)", "defect": "one F in place of an O", "series": "F atoms in place of O in amorphous In–Ga–Zn oxide (In:Ga:Zn = 1:2:1), from site to site", "method": "Plane-wave PAW DFT in our DFT code, at the one k-point (¼, ¼, ¼) and at the film's own fixed lattice. r²SCAN found the structures, with the middle of a smooth cutoff at 330 eV in the searches and then at 540 eV. HSE06, DD-PBE0 and HISS are single points at those structures, at 510 eV. DD-PBE0 has 1/ε∞ = 0.287 of exact exchange, by the film's calculated ε∞, and HISS is a double range-separated hybrid. An even number of electrons was relaxed without spin, and then tested for a lower magnetic state in r²SCAN, but not in the hybrids. \"HSE06, relaxed\" is no single point, but has each structure converged again in HSE06. At each charge DFT relaxed starting structures about the site. Where a first round of those gave a form of the wanted sort, with an even number of electrons, a learned potential proposed more. The lowest form of that sort was taken, which needn't be the lowest in the cell. Where hops were searched, it then settled, step by step, into any lower minimum that it reaches with its charge kept, either over less than 0.2 eV or, if that minimum is no hop away, by a way no higher than its lowest hop. The film wasn't annealed about it. At +1 it's the ion F⁻ at the chosen O's site, or within 2.5 Å of it. At −1, r²SCAN searched for a form that traps two further electrons on metals, of which one lies within 4.2 Å of that site or of the ion. Where there is none, or the level (+1/−1) lies over the conduction edge, it's a shallow donor as far as this search shows, and any such trap is at most metastable. Its starts had the ion at or beside its site, so that form and level are for an ion that has had no time to diffuse away. Parting into a neutral vacancy and a distant ion is often lower, and is estimated apart, where both were calculated. That adds the vacancy's formation energy to that of the added ion that is its cell's lowest in r²SCAN, with no interaction or barrier. Charge 0 wasn't searched, since all three traps of one electron that we tested gave it to the band in a larger cell. A formation energy has the Fermi level at the same method's conduction edge, counts F from ½F₂ and O from ½O₂ at rest, and has Kumagai and Oba's correction for a charge's images. A level (q/q′) is the Fermi level at which those charges' lowest forms tie. Unless they say otherwise, levels are counted from the same method's conduction edge in the perfect cell, with its atoms at rest, so a positive one is in the band. The valence edge is that cell's highest filled level, and a level under it means that the holes would rather be in the band. Two charges' forms may lie at different places, and what is calculated from both then includes the energy of that move. The edges are from a 2×2×2 mesh through Γ. Electrons that spread over more than a quarter of the atoms are the band's, and give no value. Atoms' charges and spins, lengths and harmonic wavenumbers are r²SCAN's, the last with all but the defect's own atoms held. A free energy adds the ideal gases, those atoms' modes and an O₂'s spin states, less the chosen O's three modes for each O of the film that those atoms include or replace, and no other change in the film's vibrations or edges. To see whether the glass itself had relaxed, each of r²SCAN's forms was undone and relaxed, which can miss a gain. A form one hop away wasn't, and may include one. It's the end of a hop that was recorded, and others may end lower. In, Ga and Zn count as bonded to O, F or N within 2.65, 2.35 and 2.5 Å, and to Cl within 0.35 more. Two anions are bonded within 2.1 Å, or 2.3 with Cl. A metal's count of O leaves out an added O₂. Its bond to O is broken or made if it passes that length by 0.15 Å on both sides. Coordinates are in Å from the middle of the defect's anions, or from the O that has most of a lone hole, as are a form's distances to the chosen site and to other forms. The film's change leaves out any atom that is added or taken out, with its bonds.", "film's_making": "The film is modelled by 8 cubic, periodic and stoichiometric cells of 171 atoms, with no surface and no hydrogen of their own. A learned potential cooled each from a melt, at 10 K/ps from 1,900 to 700 K, at no pressure. r²SCAN relaxed the cells to zero pressure, though a cube keeps a shear stress of about 1 GPa, and aged them: it put a vacancy (neutral, and +2) or a proton at each O, or a hydride beside each metal atom, relaxed, undid that and relaxed again, and kept any form that was over 0.04 eV lower with no O–O or metal–metal bond. A wider search can still find lower ones. A sputtered or ALD film isn't made so, and its structure may differ.", "known_errors": "At 30 sites of ten such defects in three compositions, r²SCAN's search was repeated with up to twice the starts and other random shakes. Of their 55 forms, 51 kept their energy within 0.05 eV. The other four differed by 0.3 to 0.5 eV (20 to 35% of r²SCAN's mean gap), two each way, so a search can miss a lower form. The two that fell were among the five traps beside F or Cl, so the level (+1/−1) may well be too high, there by 0.15 eV. In cells four times as large, relaxed again in r²SCAN at the lower cutoff and with no new search, 55 formation energies moved by 0.13 eV, and 39 levels by 0.12 (root mean squares; both about 9% of that gap). Those of charged added O, of two holes and of two trapped electrons moved by up to 0.5. At the same structures, 16 r²SCAN levels differed in VASP by 0.04 eV, and 47 formation energies by 0.08 (root mean squares; 3 and 6% of that gap). From each method's conduction edge, 27 two-electron levels of added O, and of N, F or Cl in an O's place, lay on average 0.60 eV higher in r²SCAN than in the RPA with G₀W₀'s edge, and 0.42 higher in HSE06 (20 and 14% of G₀W₀'s gap). DD-PBE0's and HISS's differed from the RPA's by 2 and 4% of it (root mean squares).", "lab_check": "No energy or level of this defect in an amorphous film was compared with a measurement, so those and their trends with composition are unchecked. In crystals, the enthalpies of making ZnF₂ and GaF₃ from their metals' oxides and F₂, with O₂ given off, were compared with measured ones, at 298 K and with r²SCAN's harmonic modes. HSE06's were 2.5% off (0.05 eV for each F; a root mean square), within our bar of 0.2 eV, r²SCAN's and DD-PBE0's 3%, and HISS's 6%. In crystalline In₂O₃ and ZnO, r²SCAN's search found no form that traps further electrons. That agrees with measured films of In₂O₃ and (Mg,Zn)O, in which F is a shallow donor, though most of their F gives no carrier. HSE06's gap of amorphous InGaZnO₄ is 21% under measured ones, and DD-PBE0's and HISS's are 8 to 9% over.", "cell": {"atoms": "In18 Ga36 Zn18 O99", "side_Å": 13.02, "film's_density_g/cm³": 5.66}, "site": "cell 6, site 161 (InGaZn), an O that was chosen at random, apart from its cell's others", "that_O_in_the_perfect_film": {"its_metals_(and_how_many_O_each_has)": "Ga at 1.85 Å (5 O), Zn at 1.94 Å (4 O), In at 2.27 Å (5 O)", "Bader_charge_e": -1.31, "electron's_potential_energy_over_the_mean_at_O_eV": 0.33, "atoms_within_3.5_Å_of_it_xyz": "O 0.00 0.00 0.00; Ga -1.54 0.78 -0.65; Zn -0.32 -0.74 1.76; In 2.25 -0.12 -0.29; O -0.15 0.88 2.79; O -0.73 2.14 -1.95; Ga -0.56 2.35 1.84; O -1.88 2.37 0.42; O 1.99 -1.91 -1.32; O 2.14 1.42 -1.67; O 2.66 -0.13 1.77; O -2.37 0.06 -2.22; O 0.88 -2.19 2.27; Ga 0.72 1.41 -2.90; O -3.42 0.20 0.20; O -2.03 -1.45 2.40"}, "cell's_gap_eV": {"r²SCAN": 1.63, "HSE06": 2.75, "DD-PBE0": 3.81, "HISS": 3.72, "HSE06, relaxed": 2.82}, "calculated_static_permittivity_in_the_correction": 12.2, "charges": [{"charge": "+1", "starting_structures": "24", "it_is": "a fluoride ion", "its_anions": [{"atom": "F", "its_metals_(and_how_many_O_each_has)": "Ga at 1.87 Å (4 O), Zn at 2.04 Å (3 O)", "Bader_charge_e": -0.78}], "from_the_chosen_site_Å": 0.43, "film's_change": {"furthest_move": "In by 0.56 Å", "move_over_0.5_Å": "1 In"}, "atoms_within_3.5_Å_xyz": "F 0.00 0.00 0.00; Ga -1.42 1.01 -0.67; Zn 0.08 -0.62 1.94; O -0.37 2.23 -1.88; O 0.28 1.05 2.77; O -1.53 2.54 0.47; O -2.06 0.20 -2.28; O -3.09 0.40 0.17; Ga -0.19 2.54 1.85; O -1.68 -1.28 2.40; In 3.20 -0.06 -0.41; O 2.41 -1.75 -1.28; O 1.29 -2.05 2.25; O 2.55 1.52 -1.59; Ga 1.11 1.54 -2.82; O -0.39 -2.28 -2.56", "its_own_atoms'_wavenumbers_cm⁻¹": [447, 271, 152], "formation_energy_eV": {"r²SCAN": -1.13, "HSE06": -0.95, "DD-PBE0": -0.53, "HISS": -0.63, "HSE06, relaxed": -0.92}, "of_which_the_images'_correction_in_r²SCAN_eV": 0.12, "to_add_for_a_free_energy_eV": {"against": "1 bar of F₂ and 0.2 bar of O₂", "100 °C": -0.06}}, {"charge": "−1", "starting_structures": "42, of which 22 shared their charge with a band, or had no bond to hold it", "it_is": "a fluoride ion, with two electrons trapped near it", "its_anions": [{"atom": "F", "its_metals_(and_how_many_O_each_has)": "Ga at 1.86 Å (4 O), Zn at 2.02 Å (3 O)", "Bader_charge_e": -0.79}], "trapped_electrons": {"of_the_highest_filled_level": "In with 3 O has 38% (and gains 1.01 e)"}, "from_the_chosen_site_Å": 0.64, "film's_change": {"furthest_move": "O by 1.54 Å", "move_over_0.5_Å": "2 O and 1 Zn", "bonds_broken": "2 In–O and 1 Zn–O", "bonds_made": "2 In–O and 1 Zn–O"}, "atoms_within_3.5_Å_xyz": "F 0.00 0.00 0.00; Ga -1.35 1.09 -0.66; Zn 0.29 -0.51 1.93; O -1.38 2.62 0.46; O 0.42 1.19 2.73; O -0.33 2.28 -1.96; O -2.02 0.27 -2.26; O -3.00 0.53 0.23; O -1.48 -1.14 2.49; O 2.51 -1.69 -1.13; Ga -0.12 2.67 1.86; In 3.23 0.33 -0.41; O -0.26 -2.19 -2.51; O 1.53 -1.89 2.35", "its_own_atoms'_wavenumbers_cm⁻¹": [466, 273, 143], "trapped_electrons'_Kohn–Sham_level_from_the_conduction_edge_eV": {"r²SCAN": -0.29, "HSE06": -0.8, "DD-PBE0": -1.7, "HISS": -1.21, "HSE06, relaxed": -0.92}, "formation_energy_eV": {"r²SCAN": 0.55, "HSE06": 0.35, "DD-PBE0": -0.06, "HISS": 0.21, "HSE06, relaxed": 0.32}, "of_which_the_images'_correction_in_r²SCAN_eV": 0.1, "to_add_for_a_free_energy_eV": {"against": "1 bar of F₂ and 0.2 bar of O₂", "100 °C": -0.06}}], "between_the_charges'_forms_in_r²SCAN_Å": {"+1 and −1": 0.2}, "levels_from_the_conduction_edge_eV": {"(+1/−1)": {"r²SCAN": 0.84, "HSE06": 0.65, "DD-PBE0": 0.23, "HISS": 0.42, "HSE06, relaxed": 0.62}}, "stablest_of_these_charges_at_the_conduction_edge,_before_any_hop": {"r²SCAN": "+1", "HSE06": "+1", "DD-PBE0": "+1", "HISS": "+1", "HSE06, relaxed": "+1"}, "those_methods_agree_on_it": true, "formation_energy_of_this_site's_bare_vacancy,_before_any_settling_elsewhere,_by_charge_eV": {"+2": {"r²SCAN": 4.29, "HSE06": 4.54, "DD-PBE0": 5.47, "HISS": 5.52, "HSE06, relaxed": 4.62}, "0": {"r²SCAN": 3.55, "HSE06": 3.39, "DD-PBE0": 3.45, "HISS": 3.75, "HSE06, relaxed": 3.39}}, "energy_of_filling_it_from_½F₂,_with_electrons_at_the_conduction_edge_eV": {"from charge 0 to +1": {"r²SCAN": -4.67, "HSE06": -4.34, "DD-PBE0": -3.98, "HISS": -4.38, "HSE06, relaxed": -4.3}, "from charge +2 to +1": {"r²SCAN": -5.42, "HSE06": -5.49, "DD-PBE0": -6.0, "HISS": -6.15, "HSE06, relaxed": -5.53}}, "if_it_parts_into_that_vacancy_and_a_distant_ion": {"added_ions_compared_in_this_cell": 2, "formation_energy_of_the_lowest_at_−1_eV": {"r²SCAN": -3.45, "HSE06": -3.45, "DD-PBE0": -3.94, "HISS": -4.05, "HSE06, relaxed": -3.48}, "its_sum_with_the_neutral_vacancy's_eV": {"r²SCAN": 0.09, "HSE06": -0.06, "DD-PBE0": -0.49, "HISS": -0.31, "HSE06, relaxed": -0.1}, "that_sum_over_the_searched_form_at_−1_eV": {"r²SCAN": -0.46, "HSE06": -0.41, "DD-PBE0": -0.43, "HISS": -0.52, "HSE06, relaxed": -0.42}, "level_(+1/−1)_with_that_sum,_from_the_conduction_edge_eV": {"r²SCAN": 0.61, "HSE06": 0.45, "DD-PBE0": 0.02, "HISS": 0.16, "HSE06, relaxed": 0.41}}, "notes": ["At charge −1, in r²SCAN, the highest filled level lies over the conduction edge or within 0.3 eV of it, so in a larger cell the band may take its electrons.", "In r²SCAN, HSE06, DD-PBE0, HISS and relaxed HSE06 it's a shallow donor here, unless the ion can leave its site behind, and this form at −1 is at most metastable."], "note_on_the_runs": "A run of rough relaxations has up to four, with the time of all and the steps of the longest.", "run_times": ["rough r²SCAN relaxations of a search, in our DFT code, 23 runs (171 atoms): 72 to 1,905 s each on 4 vCPUs (AMD EPYC, Intel Xeon).", "relaxations with a learned potential, and not DFT (171 atoms): 6 s on one shared H100.", "r²SCAN relaxation and single point, in our DFT code, 3 runs (171 atoms): 286 to 601 s each on 8 vCPUs (AMD EPYC, Intel Xeon).", "single points in HSE06, DD-PBE0, HISS, with the search for lower states, in our DFT code, 2 runs (171 atoms): 50 to 61 s each on one H100.", "HSE06 relaxation and single point, in our DFT code, 2 runs (171 atoms): 25 to 47 s each on one H100.", "r²SCAN force constants by finite differences, in our DFT code, 3 runs (171 atoms): 363 to 454 s each on 8 vCPUs (AMD EPYC, Intel Xeon).", "the molecule F₂ in each method, with its modes, in our DFT code (2 atoms): 127 s on 8 vCPUs (AMD EPYC).", "the molecule O₂ in each method, in our DFT code (2 atoms): 88 s on one H200.", "rough r²SCAN relaxations of a search, in our DFT code (171 atoms): 49 s on 8 vCPUs (AMD EPYC).", "single points in HSE06, DD-PBE0, HISS, with the search for lower states, in our DFT code (171 atoms): 40 s on one H200.", "HSE06 relaxation and single point, in our DFT code (171 atoms): 26 s on one H200.", "single points in r²SCAN, HSE06, DD-PBE0, HISS, with the search for lower states, in our DFT code (171 atoms): 139 s on one H200.", "single points in HSE06, with the search for lower states, in our DFT code (171 atoms): 38 s on one H200."]}